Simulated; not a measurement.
{"formula": "Pd12AuIn3", "space_group": "P4/mmm", "property": "Mössbauer parameters", "of": {"nucleus": "197Au"}, "method": {"name": "r²SCAN", "program": "dft", "known_error": "Those of linear gold(I) were 11 to 38% too small, and those of square-planar gold(III) up to 1.9 mm/s off, most of all where the measured one is near zero."}, "notes": ["Spin–orbit coupling is left out, which can move the gradients at and beside Au and In. In our tests it moved some heavy elements' by next to nothing, and Bi's in Bi₂Se₃ by over half."], "values": {"sites": {"Au": {"isomer_shift_mm_per_s": null, "quadrupole_splitting_mm_per_s": 0.11, "Vzz_1e21_V_per_m2": 1.06, "asymmetry": 0, "Vzz_axis": "along c"}}}, "structure": {"cell": {"a": 4.007, "c": 15.796}, "sites": [["Pd", "1a", 0, 0, 0], ["Pd", "1b", 0, 0, 0.5], ["Pd", "2g", 0, 0, 0.248], ["Pd", "4i", 0, 0.5, 0.1242], ["Pd", "4i", 0, 0.5, 0.3739], ["Au", "1c", 0.5, 0.5, 0], ["In", "1d", 0.5, 0.5, 0.5], ["In", "2h", 0.5, 0.5, 0.249]], "relaxed_in": "r²SCAN", "starting_structure": "a calculated one from the Alexandria database"}, "ground_state": {"method": "r²SCAN", "program": "dft", "energy_above_hull_meV_per_atom": 21, "magnetic_order": "none"}, "notes_on_the_results": {"notes": ["The parameters are for atoms at rest. Velocities are for the γ ray of 77.3 keV. The splitting has the sign of eQVzz, for the ground level's tabulated quadrupole moment Q of +547 mb (Stone, IAEA, INDC(NDS)-0833, 2021).", "At Au the isomer shift comes out as +1.06 mm/s.", "At Au, a coarser mesh of k-points changes the quadrupole splitting by 0.02 mm/s.", "By Löwdin's projections in the DFT code, Au's d orbitals hold 9.68 electrons, and dxy + dx²−y² − (dxz + dyz)/2 − dz² is 0.00, with z along the axis of Vzz. These counts move charge from anions to cations, so they compare only between sites with like neighbours, and to about 0.03 electron. A positive imbalance makes Vzz more positive, but uneven p orbitals, which aren't counted, often outweigh it.", "The isomer shift is against a source in Pt, from the density at the nucleus by a straight line that is fitted to the measured shifts of 12 sites. It misses those by nearly a fifth of their range, so the shift isn't given as a value."]}, "run_times": {"this_property": ["r²SCAN single point with electric field gradients (16 atoms, 726 k-points): 1.8 min on 4 vCPUs (Intel Xeon).", "r²SCAN single point with electric field gradients on a coarser k-mesh as a check (16 atoms, 392 k-points): 51 s on 4 vCPUs (Intel Xeon).", "r²SCAN single point (16 atoms, 864 k-points): 37 s on 16 vCPUs (Intel Xeon).", "Together these used 21 vCPU-minutes."]}}